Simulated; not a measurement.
{"formula": "Y6GaSi2", "space_group": "Immm", "property": "Bader charges", "method": {"name": "r²SCAN, with Bader's analysis of the density", "program": "our DFT code", "known_error": "In our tests on over 100 crystals, our DFT code's and VASP's mean charges of an element differed by 0.01 e in the median, and by about 0.3 e at most, in perchlorates, where our DFT code's match a calculation with all the electrons."}, "notes": ["Sites are numbered by element in the order of the structure's list, and are given only where an element's atoms differ by 0.05 e or more.", "A Bader charge is not an oxidation state: in a salt it's usually smaller, and in an alloy it also counts how the atoms share the space.", "Our own script averages the atoms' charges, and gives any maximum of the density on a bond between two like atoms of a non-metal or metalloid to those atoms.", "Electrons between the atoms, as in an electride, count as an atom's unless the density has a maximum there."], "structure": {"cell": {"a": 9.495, "b": 9.639, "c": 10.147}, "sites": [["Y", "8l", 0, 0.1967, 0.2434], ["Y", "8m", 0.2956, 0, 0.3234], ["Y", "8n", 0.2683, 0.1781, 0], ["Ga", "2a", 0, 0, 0], ["Ga", "2c", 0.5, 0.5, 0], ["Si", "4g", 0, 0.3669, 0], ["Si", "4j", 0.5, 0, 0.1166]], "relaxed_in": "r²SCAN", "starting_structure": "a calculated one from the Alexandria database"}, "values": {"mean_charges_e": {"Y": 1.09, "Ga": -2.5, "Si": -2.02}, "charges_of_unlike_sites_e": {"Y1": 0.77, "Y2": 1.26, "Y3": 1.24, "Ga1": -2.4, "Ga2": -2.59}, "mean_basin_volumes_Å3": {"Y": 21.9, "Ga": 40.7, "Si": 30.0}}, "ground_state": {"method": "r²SCAN", "program": "our DFT code", "energy_above_hull_meV_per_atom": 31, "magnetic_order": "none"}, "run_times": {"this_property": ["Our DFT code, r²SCAN single point with Bader charges (18 atoms, 192 k-points, spin-polarised): 79 s on 16 vCPUs (AMD EPYC)."]}}